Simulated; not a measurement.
{"formula": "Mo2Rh5Pt2", "space_group": "C2/m", "property": "orbital make-up of the electronic states", "method": {"name": "r²SCAN, with Löwdin's projections of the states", "program": "our DFT code", "known_error": "In our tests on 61 crystals, our DFT code and VASP agreed within 0.05 eV on a centre and 1 point on a share nine times in ten, but another choice of orbitals often changes a share by 10 to 60% of itself, and typically moves a centre by 0.1 eV, or by 0.3 for an early metal's d and 0.7 for a metal's p."}, "notes": ["Our DFT code projects the states on free atoms' orbitals, made orthogonal by Löwdin's method, and our own script averages over energy, so counts and shares are approximate.", "A shell's centre is the mean energy of the middle 80% of its filled states, over all its element's atoms, and its marks are the means around their 10% and 90% points. Its count includes its share of the bonds, so a formally empty shell has one too.", "Energies are from the Fermi level, and states are counted down to −12 eV, or −17 for Mo 4d. A shell may have gaps between its marks, so its centre is a mean and needn't be a level. Weight in a distant band can pull a mark far out, and the centre too.", "Densities of states are of both spins, and are converged to about 5%, except beside narrow peaks and in dips. Those at the Fermi level are averaged over about 0.1 eV, so beside a steep edge they take in its tail.", "The rest of the states lies in shells that aren't named, such as most elements' outer s, or in no orbital, as between the atoms. Most metals' empty p shells aren't projected on, so their neighbours' counts and shares take in part of that weight.", "These states are calculated without spin–orbit coupling, which would split Pt 5d."], "structure": {"cell": {"a": 8.635, "b": 3.84, "c": 8.248, "beta": 107.92}, "sites": [["Mo", "4i", 0.3455, 0, 0.1237], ["Rh", "2a", 0, 0, 0], ["Rh", "4i", 0.0045, 0, 0.6729], ["Rh", "4i", 0.3314, 0, 0.796], ["Pt", "4i", 0.3285, 0, 0.4392]], "relaxed_in": "r²SCAN", "starting_structure": "a calculated one from the Alexandria database"}, "values": {"filled_shells": {"Mo 4d": {"electrons_per_atom": 5.0, "centre_eV": -3.27, "lower_mark_eV": -5.7, "upper_mark_eV": -0.7}, "Rh 4d": {"electrons_per_atom": 8.2, "centre_eV": -3.14, "lower_mark_eV": -5.6, "upper_mark_eV": -0.9}, "Pt 5d": {"electrons_per_atom": 8.9, "centre_eV": -3.78, "lower_mark_eV": -6.0, "upper_mark_eV": -1.1}}, "states_at_the_fermi_level_per_eV_per_atom": 0.85, "mean_states_per_eV_per_atom_in_ranges_from_the_fermi_level": {"−1.5 to 0 eV": 0.99, "−0.3 to 0 eV": 0.83, "0 to 0.3 eV": 0.82, "0 to 1.5 eV": 0.91}, "shares_at_the_fermi_level_percent": {"Rh 4d": 50, "Mo 4d": 25, "Pt 5d": 17, "the rest": 9}, "states_at_the_fermi_level_per_eV_per_atom_of_its_element": {"Mo 4d": 0.95, "Rh 4d": 0.76, "Pt 5d": 0.63}}, "ground_state": {"method": "r²SCAN", "program": "our DFT code", "energy_above_hull_meV_per_atom": 69, "magnetic_order": "none"}, "notes_on_the_results": {"notes": ["Within 1.5 eV of the Fermi level the density of states, per eV and atom and averaged over about 0.1 eV, is highest (1.35) at the lower end of that range. Within 1.5 eV of the Fermi level it is lowest (0.78) at +0.25 eV."]}, "run_times": {"this_property": ["Our DFT code, r²SCAN single point with density of states (9 atoms, 500 k-points, 3,249-point k-mesh for the density of states): 74 s on 16 vCPUs (Intel Xeon)."]}}